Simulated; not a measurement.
{"formula": "CsSbS2", "space_group": "P2_1/c", "property": "the gap in a hybrid whose exact exchange follows the crystal's screening at every distance", "method": {"name": "a range-separated dielectric-dependent hybrid, starting from the crystal as relaxed in r²SCAN+rVV10", "program": "dft", "run_in": "DD-RSH-CAM with spin–orbit coupling", "in_general": "DD-RSH-CAM (Chen et al., 2018, Phys. Rev. Materials 2, 073803) has full exact exchange at short range, and at long range a share 1/ε∞, by r²SCAN. Elements beyond Ni bring spin–orbit coupling, except beside some lanthanides. Zero-point motion is omitted. On 37 semiconductors without O or Cu, at measured cells, its mean error was 0.16 eV, and plain HSE06's 0.22. Many oxides' gaps are 0.5 to 1 eV too wide. The DFT code gives the permittivity, the screening and the levels. Our own scripts fit the range, and find the band edges, taking levels between the k-mesh's points from a like hybrid of shorter range."}, "values": {"band_gap_by_DD-RSH-CAM_in_eV": 3.21, "excess_of_the_least_direct_gap_over_the_band_gap_by_DD-RSH-CAM_in_eV": 0.16, "electronic_permittivity_by_r²SCAN": 5.21, "inverse_range_of_the_screening_in_Å⁻¹": 1.17}, "structure": {"cell": {"a": 7.539, "b": 9.802, "c": 7.121, "beta": 102.32}, "sites": [["Cs", "4e", 0.1564, 0.0688, 0.2896], ["Sb", "4e", 0.4059, 0.6675, 0.3617], ["S", "4e", 0.1849, 0.7452, 0.547], ["S", "4e", 0.3174, 0.0655, 0.8019]], "relaxed_in": "r²SCAN+rVV10", "starting_structure": "a measured one from the Crystallography Open Database"}, "notes_on_the_results": {"notes": ["The DFT code calculated the crystal as relaxed in r²SCAN+rVV10, with no atom moved, and made its orbitals self-consistent in the dielectric-dependent hybrid DD-RSH-CAM. Here its share of exact exchange falls from 100% at short range to 19.2% at long range, and the rest is PBE's. The share is half way down when two electrons are 0.41 Å apart.", "The share at long range is the inverse of the electronic permittivity, which by perturbation theory in r²SCAN is 5.21, the mean of the principal values 4.11, 5.48 and 6.03.", "The inverse range, μ = 1.17 Å⁻¹, is fitted to the screening, as calculated at 1148 wavevectors in the random-phase approximation on r²SCAN's bands.", "Band gap in DD-RSH-CAM, with spin–orbit coupling: 3.21 eV, indirect, from a point near k = (0.04, 0, 0.38) to a point near k = (0.33, 0, 0). The least direct gap is 3.37 eV, at a point near k = (0.26, 0.27, 0.04). Without the coupling the band gap is 3.23 eV. The change that the coupling makes was found on a coarser k-mesh. Here k is in the reciprocal axes of the conventional cell."]}, "run_times": {"this_calculation": ["r²SCAN DFPT permittivity and Born charges with their ground state (16 atoms, 36 k-points, further k-points of its own for the field's response): 23 s on 16 vCPUs (Intel Xeon).", "RPA@r²SCAN dielectric matrix at one q-point with its ground state (16 atoms, 2 k-points, 2,145 empty bands, 100 eV screening cutoff): 64 s on 16 vCPUs (AMD EPYC).", "DD-RSH-CAM single point, 2 runs (16 atoms): 64 s (8 k-points) and 1.7 min (20 k-points) on 16 vCPUs.", "DD-RSH-CAM's screened stand-in single point with band energies, 2 runs (16 atoms): 2.1 min (8 k-points, bands at 8 k-points) and 6.0 min (20 k-points, bands at 10 k-points) on 16 vCPUs (AMD EPYC).", "r²SCAN+SOC single point with band energies (16 atoms, 12 k-points, with a search for the band edges over many further k-points): 21 s on 16 vCPUs (Intel Xeon).", "DD-RSH-CAM+SOC single point (16 atoms, 8 k-points): 6.3 min on 16 vCPUs (AMD EPYC).", "DD-RSH-CAM's screened stand-in+SOC single point with band energies (16 atoms, 8 k-points, bands at 5 k-points): 11 min on 32 vCPUs (Intel Xeon).", "Together these used 11 vCPU-hours."]}}